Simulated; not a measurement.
{"formula": "Rh4IrIn5", "space_group": "P4/mmm", "property": "electric field gradients and quadrupole couplings", "method": {"name": "r²SCAN", "program": "dft", "known_error": "These runs use's own PAW data, which differ from the ground state's."}, "notes": ["The gradients are for atoms at rest. Vzz is the tensor's principal value of largest size. A coupling is the size of eQVzz/h, for the isotope's tabulated quadrupole moment Q (Stone, IAEA, INDC(NDS)-0833, 2021). A site's number counts its element's sites in the structure's order.", "Spin–orbit coupling is left out, which can move the gradients at and beside Ir and In. In our tests it moved some heavy elements' by next to nothing, and Bi's in Bi₂Se₃ by over half."], "caution": "Some of these results are doubtful; see the notes after them.", "values": {"sites": {"Rh1": {"Vzz_1e21_V_per_m2": 2.39, "asymmetry": 0.0}, "Rh2": {"Vzz_1e21_V_per_m2": 1.55, "asymmetry": 0.0}, "Ir": {"Vzz_1e21_V_per_m2": 3.92, "asymmetry": 0.0, "Vzz_axis": "along c", "isotope": "191Ir", "quadrupole_coupling_size_MHz": 77.4, "highest_NQR_line_MHz": 38.7}, "In1": {"Vzz_1e21_V_per_m2": -1.81, "asymmetry": 0.0, "isotope": "115In", "quadrupole_coupling_size_MHz": 33.7, "highest_NQR_line_MHz": 5.62}, "In2": {"Vzz_1e21_V_per_m2": -2.39, "asymmetry": 0.0, "isotope": "115In", "quadrupole_coupling_size_MHz": 44.6, "highest_NQR_line_MHz": 7.44}, "In3": {"Vzz_1e21_V_per_m2": -1.95, "asymmetry": 0.0, "isotope": "115In", "quadrupole_coupling_size_MHz": 36.4, "highest_NQR_line_MHz": 6.07}}}, "structure": {"cell": {"a": 3.134, "c": 16.8}, "sites": [["Rh", "2g", 0, 0, 0.2023], ["Rh", "2g", 0, 0, 0.4009], ["Ir", "1a", 0, 0, 0], ["In", "1d", 0.5, 0.5, 0.5], ["In", "2h", 0.5, 0.5, 0.1021], ["In", "2h", 0.5, 0.5, 0.3012]], "relaxed_in": "r²SCAN", "starting_structure": "a calculated one from the Alexandria database"}, "ground_state": {"method": "r²SCAN", "program": "dft", "energy_above_hull_meV_per_atom": 16, "magnetic_order": "none"}, "notes_on_the_results": {"notes": ["At Ir, a coarser mesh of k-points changes the gradient by 6%.", "By Löwdin's projections in the DFT code, Ir's d orbitals hold 8.25 electrons, and dxy + dx²−y² − (dxz + dyz)/2 − dz² is −0.11, with z along the axis of Vzz. These counts move charge from anions to cations, so they compare only between sites with like neighbours, and to about 0.03 electron. A positive imbalance makes Vzz more positive, but uneven p orbitals, which aren't counted, often outweigh it.", "The gradient at Ir is less sure than the known error says.", "At Rh1, Rh2, In1, In2 and In3, a coarser mesh of k-points may change the gradient by up to a quarter, or by 0.04 × 10²¹ V/m² where it is small."]}, "run_times": {"this_property": ["r²SCAN single point with electric field gradients (10 atoms, 2,400 k-points): 1.8 min on 4 vCPUs (Intel Xeon).", "r²SCAN single point with electric field gradients on a coarser k-mesh as a check (10 atoms, 1,176 k-points): 28 s on 4 vCPUs (Intel Xeon).", "r²SCAN single point (10 atoms, 484 k-points): 26 s on 4 vCPUs (AMD EPYC).", "Together these used 11 vCPU-minutes."]}}